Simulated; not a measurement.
{"formula": "Tl2SeS", "space_group": "Fmmm", "property": "Bader charges", "method": {"name": "r²SCAN+rVV10, with Bader's analysis of the density", "program": "our DFT code", "known_error": "In our tests on over 100 crystals, our DFT code's and VASP's mean charges of an element differed by 0.01 e in the median, and by about 0.3 e at most, in perchlorates, where our DFT code's match a calculation with all the electrons."}, "notes": ["Sites are numbered by element in the order of the structure's list, and are given only where an element's atoms differ by 0.05 e or more.", "A Bader charge is not an oxidation state: in a salt it's usually smaller, and in an alloy it also counts how the atoms share the space.", "Our own script averages the atoms' charges, and gives any maximum of the density on a bond between two like atoms of a non-metal or metalloid to those atoms.", "The values leave out spin–orbit coupling."], "caution": "The crystal's structure or ground state is in some doubt; see the notes after the results.", "structure": {"cell": {"a": 6.95, "b": 11.234, "c": 11.111}, "sites": [["Tl", "8f", 0.25, 0.25, 0.25], ["Tl", "8g", 0.2453, 0, 0], ["Se", "8i", 0, 0, 0.3185], ["S", "8h", 0, 0.1724, 0]], "relaxed_in": "r²SCAN+rVV10", "starting_structure": "a calculated one from the Materials Project"}, "values": {"mean_charges_e": {"Tl": 0.71, "Se": -0.65, "S": -0.78}, "charges_of_unlike_sites_e": {"Tl1": 0.6, "Tl2": 0.83}, "mean_basin_volumes_Å3": {"Tl": 25.1, "Se": 30.1, "S": 28.2}}, "ground_state": {"method": "r²SCAN+rVV10", "program": "our DFT code", "energy_above_hull_meV_per_atom": 4, "magnetic_order": "none"}, "notes_on_the_results": {"notes": ["The remaining notes are on the crystal's structure and ground state.", "In r²SCAN+rVV10, a gap as narrow as this crystal's is often half the real one, or less."]}, "run_times": {"this_property": ["Our DFT code, r²SCAN+rVV10 single point with Bader charges (8 atoms, 6×6×6 k-mesh): 12 s on 4 vCPUs (AMD EPYC)."]}}